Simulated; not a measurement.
{"formula": "ZrCl2", "space_group": "P-1", "property": "refractive index and optical absorption", "method": {"name": "r²SCAN+rVV10 by independent particles, moved to HSE06's gap, without excitons, local fields, phonons or spin–orbit coupling", "program": "dft", "known_error": "We have no test on magnets, and in our tests on 54 other crystals with direct gaps over 1.2 eV, it missed the refractive index measured below the gap by 3% on average."}, "notes": ["In a magnet one shift for all transitions is crude, and those within an ion's own shell, which colour many such crystals, are missing.", "The onsets share the error of HSE06's gap. We have no test on such magnets, and in our tests on 44 magnetic insulators of 3d metals HSE06 missed the measured gap by 0.7 eV on average.", "Coordinates of k are in the reciprocal axes of the conventional cell.", "The remaining notes are on the crystal's structure and ground state.", "The crystal lies 77 meV per atom above another structure of this formula, a measured one (COD 1530902) in space group R3m.", "r²SCAN+rVV10 can choose the wrong magnetic order, or give one to a crystal that really has none."], "caution": "Some of these results are doubtful; see the notes after them.", "structure": {"cell": {"a": 7.891, "b": 8.072, "c": 8.145, "alpha": 107.72, "beta": 107.89, "gamma": 107.04}, "sites": [["Zr", "2i", 0.0358, 0.1108, 0.3145], ["Zr", "2i", 0.1091, 0.3173, 0.0375], ["Zr", "2i", 0.2796, 0.0323, 0.0955], ["Cl", "2i", 0.0794, 0.2283, 0.6873], ["Cl", "2i", 0.15, 0.4617, 0.3783], ["Cl", "2i", 0.2361, 0.6938, 0.0826], ["Cl", "2i", 0.3172, 0.9246, 0.7797], ["Cl", "2i", 0.3803, 0.1497, 0.4525], ["Cl", "2i", 0.4604, 0.3764, 0.1519]], "relaxed_in": "r²SCAN+rVV10", "starting_structure": "a calculated one from the Materials Project"}, "values": {"refractive_index_at_long_wavelengths": 2.89, "electronic_permittivity": 8.36, "refractive_index_at_589_nm": 2.83, "refractive_index_at_589_nm_by_polarisation": {"at 27° from a": 2.3, "at 34° from c": 2.87, "at 52° from b": 3.25}, "birefringence_at_long_wavelengths": 0.553, "birefringence_at_589_nm": 0.956, "abbe_number": null, "onset_of_direct_absorption_at_1_per_μm_eV": 1.02, "onset_above_band_gap_eV": 0.05, "onset_of_direct_absorption_at_10_per_μm_eV": 1.1, "direct_absorption_at_589_nm_per_μm": 3.4, "efficiency_of_an_ideal_solar_cell_0.5_μm_thick_by_direct_absorption_percent": 29.5}, "ground_state": {"method": "r²SCAN+rVV10", "program": "dft", "energy_above_hull_meV_per_atom": 77, "magnetic_order": "antiferromagnetic", "kind_of_order_is_decided_in_this_method": false}, "notes_on_the_results": {"notes": ["Every transition is moved up by 0.40 eV, which makes the least direct gap 1.02 eV, as in HSE06. The band gap in HSE06 is 0.97 eV, and without phonons nothing is absorbed between the two.", "The transition across r²SCAN+rVV10's least direct gap, at the zone-boundary point k = (0.5, −0.5, 0), is weak: its Kane energy 2|p|²/m is 0.23 eV, as a mean over polarisations. No transition at that point up to 3.0 eV higher has a mean Kane energy of 1 eV. But absorption is strong just above that gap, so the transition across the least direct gap doesn't describe the edge.", "Some polarisation reaches 1 per μm at 1.02 eV, and at 1.10 eV all of them do, a spread of 0.08 eV. The first polarisation lies at 33° from b and the last at 60° from a, 88° apart.", "Up to 8 eV, the mean ε₂, smoothed by 0.1 eV, has peaks of 8.0 at 1.2 eV, 7.8 at 2.8 eV, 5.3 at 4.9 eV and 3.7 at 6.4 eV.", "Light of 589 nm lies above the direct gap, so the index there is the real part of a complex one, which we haven't tested and which can change fast with the wavelength. The mean index rises by 0.5705 from 656 to 486 nm, for an Abbe number of 3.3, which doesn't count, since the crystal absorbs at or near those wavelengths.", "Sunlight (AM1.5G) offers 49.8 mA/cm² above the band gap of 0.97 eV, of which a film 500 nm thick on a mirror, with no reflection at its front, absorbs 47.0. With only the radiative loss of a perfect absorber with that gap, a film's efficiency would be 29.5%.", "The remaining notes are on the crystal's structure and ground state.", "The crystal's relaxation began in space group R-3 with 18 atoms in the primitive cell, and didn't keep that symmetry.", "Against the structure on which the magnetic orders were first compared, the lowest one's relaxation strains the crystal by up to 1.9% and shifts atoms by up to 0.19 Å.", "Where a spin is spread over several atoms, as here, the gap in r²SCAN+rVV10 was typically about half of HSE06's in our tests."]}, "run_times": {"this_property": ["HSE06 single point with band energies (18 atoms, 3×3×3 k-mesh, bands at 9 k-points, spin-polarised): 80 s on 32 vCPUs (AMD EPYC).", "r²SCAN+rVV10 single point with independent-particle optics (18 atoms, 96 k-points, 24-point k-mesh for the optics, 187 bands, k·p interpolation between the k-points, spin-polarised): 1.9 min on 16 vCPUs (AMD EPYC).", "r²SCAN+rVV10 single point with independent-particle optics (18 atoms, 96 k-points, 1 k-point for the optics, 57 empty bands, spin-polarised): 2.3 min on 16 vCPUs (AMD EPYC).", "Together these used 1.8 vCPU-hours."]}}